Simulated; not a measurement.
{"film": "amorphous InGaZnO₄", "defect": "one added H", "method": "Plane-wave PAW DFT in VASP 6.6.1, with the potentials In_d, Ga_d_GW, Zn, O and H, at 450 eV, in a periodic amorphous cell of about 72 metal atoms, made self-consistent at the one k-point (¼, ¼, ¼). Each run begins with a rough one in PBEsol, which in a charged cell gives a BRMIX warning, as it starts from neutral atoms. Every run is a single point at a structure that r²SCAN relaxed in our DFT code, in a cell that a learned potential had quenched. A defect's structure is a minimum from a search about one site. It needn't be the lowest there, nor its charge the stable one. The cell has one defect for about 100 O, and a uniform background cancels any charge. Its O are matched to the perfect film's by the least movement, which also names any vacant site, and a distance from the defect is from the nearest of that site and its H. r²SCAN and LAK are meta-GGAs, and HSE06 is a screened hybrid. A shift is a core electron's binding energy, as XPS sees it, less its element's mean in the perfect cell. An initial-state shift has no hole, and is that of the depth of r²SCAN's 1s level, for the metals too. A shift with the hole comes from the cost in total energy of taking an electron from one atom's O 1s, In 3d, Ga 2p or Zn 2p shell and out of the cell, while the valence electrons relax, without spin, and the atoms and the other core electrons are held. That cost less the 1s level's depth is set against its mean over eight O, or two atoms of that metal, drawn at random from the perfect cell, and the difference is added to the initial-state shift. A defect's cell is aligned with the perfect one on the levels of the half of the atoms that lie furthest from the defect. The atoms described are any hydroxyl's O, the nearest metal to any H on metal and, where electrons are trapped, the nearby metal or pair of metals whose spheres gain most s electrons in r²SCAN. Beside an H, those must also match the metals that hold the electrons in our DFT code. If that leaves no O or no metal, the most changed one is added, which is that within 4 Å whose 1s level the defect moves most, up or down. In, Ga and Zn count as bonded to O within 2.65, 2.35 and 2.5 Å, and to H within 2.45, 2.2 and 2.25, and H to O within 1.3.", "film's_making": "The film is modelled by 8 cubic, periodic and stoichiometric cells of 168 atoms, with no surface and no hydrogen of their own. A learned potential cooled each from a melt, at 10 K/ps from 1,900 to 700 K, at no pressure. r²SCAN relaxed the cells to zero pressure, though a cube keeps a shear stress of about 1 GPa, and aged them: it put a vacancy (neutral, and +2) or a proton at each O, or a hydride beside each metal atom, relaxed, undid that and relaxed again, and kept any form that was over 0.04 eV lower with no O–O or metal–metal bond. A wider search can still find lower ones. A sputtered or ALD film isn't made so, and its structure may differ.", "known_errors": "An initial-state shift can have the wrong sign beside a defect: in our first 450 or so defects, r²SCAN's hole added 0.4 to 1.0 eV at a hydroxyl, and took 0.3 to 1.0 eV from a metal with trapped electrons, 0.2 ± 0.1 from a hydride's metal and 0.1 ± 0.2 from an O beside a vacancy. Beside a charged defect that was alone, with no free carriers, the shifts would be roughly 0.2 eV higher for each positive charge and lower for each negative one, which can be 100% of them, and that isn't added. The few drawn atoms leave the zero of the shifts with a hole unsure by about 0.04 eV, or 8% of a shift of 0.5 eV. In five defects' cells, a cutoff of 600 eV or four k-points moved r²SCAN's shifts by at most 0.01 eV, or 2% of their mean size. Between gases, such shifts were within about 5% of those of PySCF with all electrons, though each metal had only two or three gases. No larger cell was tried, and no second code has repeated a film.", "lab_check": "Against hydroxyls' measured O 1s shifts in eight crystalline hydroxides and oxyhydroxides, r²SCAN's were 14% (0.16 eV) off on average, mostly too small, which passes our bar of 25%. LAK's and HSE06's were 12% off. In amorphous InGaZnO₄, ZnGa₂O₄ and ZnAl₂O₄, seven separations of O 1s from a metal's line, less the same in that metal's own oxide, were 92% (0.23 eV) off in r²SCAN, which misses that bar, though the sources themselves scatter by 0.1 to 0.3 eV. The shifts of metal–metal bonds in GaSe and InSe had the right sign and were 33% too small, but are too few for a test. No shift at a vacancy or a hydride was checked.", "series": "XPS shifts: added H atoms in amorphous InGaZnO₄", "cell": {"name": "cell 7, site 153", "atoms_with_no_defect": "In24 Ga24 Zn24 O96", "side_Å": 12.85, "film's_density_g/cm³": 5.84}, "charge": "+1", "hydrogen_is": "a hydroxyl", "atoms_within_4_Å_of_the_defect_or_described_below,_by_their_numbers_in_this_cell,_xyz_in_Å": "H 168: 0.00 0.00 0.00; O 112: -0.37 -0.20 0.88; O 148: 1.80 0.75 -0.87; Zn 62: 0.51 2.08 -1.30; Ga 30: -2.25 0.36 1.12; In 3: 0.60 1.30 2.16; O 80: 0.48 -2.35 -1.00; Zn 63: 0.62 -2.25 1.21; O 153: 0.39 2.61 0.57; O 146: -2.62 -0.68 -0.69; In 23: 2.31 -1.19 -1.28; Zn 56: -1.43 -1.92 -1.65; O 77: 2.46 -1.51 0.85; O 74: -1.53 1.42 2.67; O 138: -1.09 2.33 -2.44; O 134: -1.02 -2.87 1.96; O 86: -3.19 1.70 0.28; O 132: 0.37 -0.16 3.77; O 97: 2.58 0.96 2.65; O 160: -3.16 -0.98 2.06; Zn 70: 3.38 1.82 -0.75; Ga 26: 3.53 -0.31 1.79", "about_this_form": ["The film doesn't go back once this defect is undone, so its changes include a lasting rearrangement."], "atoms": [{"line": "O 1s of atom 112", "is": "a hydroxyl's O", "neighbours_(and_how_many_O_each_metal_has)": "Ga at 1.98 Å (5 O), In at 2.20 Å (6 O), Zn at 2.30 Å (5 O); H at 0.969 Å", "from_the_defect_Å": 0.97, "in_the_perfect_film": "Ga at 1.88 Å (5 O), Zn at 2.08 Å (4 O), In at 2.12 Å (5 O), Zn at 2.44 Å (5 O)", "moved_from_there_Å": 0.41, "initial-state_shift_in_r²SCAN_eV": 1.03, "of_which_the_change_from_the_perfect_film_eV": 1.2, "shift_with_the_hole_eV": {"r²SCAN": 1.65, "LAK": 1.77, "HSE06": 1.68}}, {"line": "Zn 2p of atom 70", "is": "the most changed metal within 4 Å", "neighbours": "O at 1.88, 1.91, 1.98 and 2.22 Å; nearest metal Zn at 2.93 Å", "from_the_defect_Å": 3.91, "in_the_perfect_film": "O at 1.88, 1.91, 1.97 and 2.12 Å; nearest metal Ga at 2.91 Å", "moved_from_there_Å": 0.67, "initial-state_shift_in_r²SCAN_eV": -0.03, "of_which_the_change_from_the_perfect_film_eV": 0.45, "shift_with_the_hole_eV": {"r²SCAN": -0.05, "LAK": -0.07, "HSE06": -0.05}}], "other_atoms_within_4_Å": {"columns": "the atom (and its neighbours), its distance from the defect in Å, its initial-state shift in r²SCAN, and the change in that from the perfect film, in eV", "rows": ["O 148 (InZn2) 2.14 -0.24 0.50", "Zn 62 (4 O) 2.50 0.23 0.21", "Ga 30 (5 O) 2.54 0.15 0.24", "In 3 (6 O, was 5 O) 2.60 0.14 0.08", "O 80 (InGaZn2) 2.60 0.61 0.01", "Zn 63 (5 O) 2.63 0.13 -0.13", "O 153 (InGaZn) 2.71 -0.04 0.12", "O 146 (In2GaZn) 2.80 0.02 0.10", "In 23 (5 O) 2.89 -0.08 0.19", "Zn 56 (4 O) 2.91 0.51 0.04", "O 77 (In2GaZn) 3.01 0.30 -0.02", "O 74 (In2Ga2) 3.39 0.46 0.12", "O 138 (InGaZn2) 3.55 0.49 -0.08", "O 134 (InZn2) 3.62 -0.42 -0.11", "O 86 (InGaZn, was InGa2Zn) 3.63 -0.47 -0.22", "O 132 (InGaZn, was In2GaZn) 3.79 -0.26 -0.16", "O 97 (InGaZn2) 3.82 0.09 -0.27", "O 160 (InGaZn) 3.90 0.04 0.24", "Ga 26 (4 O) 3.97 0.17 0.03"]}, "initial-state_shifts_in_r²SCAN_of_the_cell's_95_O_other_than_a_hydroxyl's": {"mean_change_from_the_perfect_film_of_the_12_within_4_Å_eV": 0.02, "greatest_eV": {"here": 0.99, "at_the_same_sites_in_the_perfect_film": 0.81}, "number_over_+0.8_eV": {"here": 1, "at_the_same_sites_in_the_perfect_film": 1}}, "rough_addition_to_the_shifts_beside_the_defect_if_it_were_alone,_with_no_background_or_free_carriers,_as_a_point_charge_in_the_film's_calculated_static_permittivity_eV": 0.2, "mean_seconds_for_one_hole_on_16_vCPUs,_with_the_last_two_starting_from_r²SCAN's_orbitals": {"the start in PBEsol": 265, "r²SCAN": 405, "LAK": 448, "HSE06": 2892}, "run_times": ["r²SCAN ground state, with core levels and field gradients, in VASP, 2 runs (168 to 169 atoms): 541 to 549 s each on 16 vCPUs (AMD EPYC).", "single points with a core hole in r²SCAN, then LAK, then HSE06, in VASP, 2 runs (169 atoms): 3,770 to 4,252 s each on 16 vCPUs (Intel Xeon).", "LAK ground state, with core levels and field gradients, in VASP (169 atoms): 941 s on 16 vCPUs (AMD EPYC).", "HSE06 ground state, with core levels and field gradients, in VASP (169 atoms): 3,163 s on 16 vCPUs (AMD EPYC)."]}